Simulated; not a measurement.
{"step": "2 NH* → NH2* + N*", "face": "Rh(111)", "about": "Part of a network of reactions for the thermal atomic layer deposition of Rh on itself. The slab was cut from the crystal at rev-vdW-DF2's lattice (a = 3.811 Å), and is 6.6 Å thick, with its lowest 50% of atoms held. In rev-vdW-DF2's tests of this slab with Cl, CO and an adatom, a finer k-mesh than the energies' moved an energy of adsorption by up to 0.01 eV (0.6%), a wider cell (where the site was the same) by 0.04 eV (2.1%), and more held layers by 0.06 eV (3.0%), where the percentages are of those energies' mean size. The clean slab has no moment in rev-vdW-DF2, but r²SCAN+rVV10 has a magnetic state that is 3 meV an atom lower, which isn't used.", "method": "Plane-wave PAW DFT in our DFT code. rev-vdW-DF2 made the structures and vibrations, from starts that learned potentials proposed, and r²SCAN+rVV10, optB88-vdW and RPBE are single points on those structures. optB88-vdW is close kin to rev-vdW-DF2, so their agreement shows little, and RPBE has no dispersion, so it binds large fragments too weakly. A star marks what is adsorbed. Each fragment is alone in its cell on a clean face, where a film that grows is crowded and rough. Energies are electronic, with no zero-point energy unless they say so. The slab is Rh64, with its lowest 32 atoms held, in a cell of 1.01 nm² by 22.5 Å, with a dipole correction. Its k-mesh is 2×2 shifted for structures and 3×3 shifted for energies, which are extrapolated from a Gaussian smearing of 0.2 eV. Each energy had a search for lower electronic states. rev-vdW-DF2's also tested for a magnet, and the other methods have spin only where it found one. Wavenumbers are with the slab held still, so by the reduced mass the stretch of a bond to one of its atoms is too low, by up to about half where that atom is much the lighter. Reactants and products are each at their lowest found, and apart, from runs that aren't among those timed here. Atoms count as bonded within 1.22 times the sum of their covalent radii plus 0.1 Å, and hollows of different stacking aren't told apart.", "search": "The learned potential PET-MAD began 18 scans and 40 guesses with the bonds half made, and refined the lowest, which it also tried at 24 other places. Another learned potential climbed from 32 copies of the lowest tops. DFT tried 4 of the lowest paths, and a lower one may exist. Moves between sites and conformers are taken to be faster than the step. One calculator jumped between all these structures, which is the likely cause of any warning on its trajectory's energy.", "known_errors": ["Against 15 barriers of small molecules on Ru, Rh, Ir and NiAl, derived from measurements (three are those of functionals that match molecular beams, one of them RPBE), the mean absolute error was 0.41 eV (46% of the mean size) in rev-vdW-DF2, 0.50 (55%) in r²SCAN+rVV10, 0.35 (39%) in optB88-vdW and 0.16 (18%) in RPBE. On average rev-vdW-DF2 put the 7 from the gas 0.56 eV (77%) too low, the 5 splittings on the surface 0.29 eV (31%) too low and the 3 recombinations 0.28 eV (22%) too high. In rev-vdW-DF2, 29 differences between them of over 0.2 eV (0.87 on average) were 58% off, and 86% had the right sign. So rev-vdW-DF2 missed our pass mark (0.2 eV and 25%, with differences under 50% off and 85% right in sign). RPBE met it. Trends between faces are barely tested. No measured case had a halogen, a precursor or a large ligand, or was on Mo or a silicide.", "A random 162 steps were searched again on PET-MAD alone, about three times as hard and from another seed. In rev-vdW-DF2 its top was over 0.1 eV lower (about 14% of a typical barrier) in 24, and that much higher in 11. Only 10 of the lower ones were converged saddles that lead to the products, and those were at most 0.5 eV lower.", "As a test of the program alone, VASP made r²SCAN+rVV10 single points on the same structures for 1099 steps of smaller fragments without spin. Its barriers differed from our DFT code's by a mean 0.004 eV (0.6% of their mean size), and by at most 0.03."], "outcome": "The top is a saddle that was converged on DFT's forces, with a negative curvature along its mode. DFT relaxations from its two sides gave the structures before and after it. Those could stop at 0.05 eV/Å, so either may be a shelf and no true minimum.", "top_above_the_reactants_eV": {"rev-vdW-DF2": 1.91, "r²SCAN+rVV10": 1.99, "optB88-vdW": 1.94, "RPBE": 1.91, "range": "0.08 eV, 4% of their mean size (0.08 eV without RPBE)"}, "reaction_energy_eV": {"rev-vdW-DF2": 0.36, "r²SCAN+rVV10": 0.33, "optB88-vdW": 0.36, "RPBE": 0.32, "range": "0.04 eV, 12% of their mean size (0.03 eV without RPBE)", "signs": "agree"}, "rates": {"about": "By transition-state theory, at kT/h over the highest in free energy of the top and the two sides, with no tunnelling, diffusion or count of equivalent paths. Where two fragments meet, a constant is per site, and is to be multiplied by both coverages. The adsorbate's atoms vibrate harmonically on a rigid slab, with imaginary modes and those under 50 cm⁻¹ raised to that, which understates the entropy of what is loosely bound.", "°C": [200, 300, 400], "forward": {"rev-vdW-DF2_zero_point_change_to_the_top_eV": -0.16, "rev-vdW-DF2_prefactor_over_the_top_at_300_°C_per_s": "1.6e+13", "log10_rate_constant_per_s": {"rev-vdW-DF2": [-5.5, -2.2, 0.2], "r²SCAN+rVV10": [-6.4, -2.9, -0.4], "optB88-vdW": [-5.8, -2.5, -0.1], "RPBE": [-5.5, -2.2, 0.2], "range": [0.9, 0.7, 0.6], "range_without_RPBE": [0.9, 0.7, 0.6]}}, "backward": {"rev-vdW-DF2_zero_point_change_to_the_top_eV": -0.18, "rev-vdW-DF2_prefactor_over_the_top_at_300_°C_per_s": "8.7e+12", "log10_rate_constant_per_s": {"rev-vdW-DF2": [-1.6, 1.0, 2.8], "r²SCAN+rVV10": [-2.8, 0.0, 2.0], "optB88-vdW": [-2.0, 0.7, 2.6], "RPBE": [-2.1, 0.6, 2.4], "range": [1.2, 1.0, 0.8], "range_without_RPBE": [1.2, 1.0, 0.8]}}}, "in_rev-vdW-DF2": {"apart": {"NH*": "N to 3 Rh", "NH2*": "N to 2 Rh", "N*": "N to 3 Rh"}, "along_the_path": {"before": {"eV_against_the_top_on_the_structures_mesh": -1.71, "parting_N3–H4_Å": 1.03, "forming_N1–H4_Å": 3.15, "bonded": "N to 3 Rh (×2)"}, "top": {"eV_against_the_top_on_the_structures_mesh": 0.0, "parting_N3–H4_Å": 1.24, "forming_N1–H4_Å": 1.41, "bonded": "N to 2 Rh; N to 3 Rh"}, "after": {"eV_against_the_top_on_the_structures_mesh": -1.1, "parting_N3–H4_Å": 2.33, "forming_N1–H4_Å": 1.03, "bonded": "N to 2 Rh; N to 3 Rh"}}, "at_the_top": {"bonds_to_the_slab_Å": {"N1–Rh(s)": [1.99, 2.09], "N3–Rh(s)": [1.92, 1.98, 2.04]}, "own_bonds_Å": {"N1–H2": 1.03, "N3–H4": 1.24}, "bader_charge_e": -0.96, "bader_charges_e": {"N1": -0.95, "H2": 0.37, "N3": -0.83, "H4": 0.46}, "work_function_eV": {"clean": 5.43, "with_it": 5.21}, "d_band_centre_of_the_bonded_atoms_when_clean_eV": -1.77, "largest_move_of_a_slab_atom_Å": 0.14, "wavenumbers_cm-1": "1614i 217 330 395 484 507 555 643 735 1043 1534 3275", "structure_Å": "N1 0.00 0.00 1.56; H2 0.67 0.41 2.23; N3 -1.08 -2.14 1.26; H4 -0.69 -1.17 1.93; Rh(s) -0.99 0.95 0.12; Rh(s) 0.43 -1.42 0.09; Rh(s) -0.98 -3.77 0.14; Rh(s) -2.40 -1.43 0.06"}}, "run_times": ["a search for a fragment's poses with the learned potential PET-MAD (66 atoms): 81 s on 16 vCPUs (AMD EPYC).", "a search for a step's saddles with the learned potential PET-MAD (68 atoms): 2,057 s on 16 vCPUs (AMD EPYC 9755).", "rev-vdW-DF2 search for a saddle and its ends in our DFT code, with the learned potential PET-MAD choosing the steps, 2 runs (68 atoms): 648 to 1,687 s each on 16 vCPUs (AMD EPYC 9755).", "rev-vdW-DF2 relaxation of a slab in our DFT code (64 atoms): 27 s on 16 vCPUs (AMD EPYC).", "rev-vdW-DF2 single point on a slab in our DFT code, with a search for lower electronic states, 3 runs (64 to 68 atoms): 21 to 501 s each on 16 vCPUs (AMD EPYC, AMD EPYC 9755).", "r²SCAN+rVV10 single point on a slab in our DFT code, with a search for lower electronic states, 2 runs (64 to 68 atoms): 103 to 256 s each on 16 vCPUs (AMD EPYC, AMD EPYC 9755).", "optB88-vdW single point on a slab in our DFT code, with a search for lower electronic states, 2 runs (64 to 68 atoms): 43 to 85 s each on 16 vCPUs (AMD EPYC, AMD EPYC 9755).", "RPBE single point on a slab in our DFT code, with a search for lower electronic states, 2 runs (64 to 68 atoms): 26 to 74 s each on 16 vCPUs (AMD EPYC, AMD EPYC 9755).", "searches for saddles and their ends with a learned potential, and not DFT (68 atoms): 17 s on one shared H100.", "rev-vdW-DF2 force constants of an adsorbate by finite differences in our DFT code (68 atoms): 546 s on 16 vCPUs (AMD EPYC 9755)."]}